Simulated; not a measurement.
{"formula": "CaIrPtGe2", "space_group": "I-4m2", "property": "plasma frequency and Fermi velocity", "method": {"name": "r²SCAN", "program": "The DFT code and BoltzTraP2 26.3.1", "known_error": "In our tests on 28 metals, its plasma frequencies missed the measured ones by 13% in the median and were mostly too high, most of all in the magnets Fe and FeSn, at 1.7 and 2.6 times the measured."}, "notes": ["BoltzTraP2 interpolated the bands from 525 irreducible k-points. The sums over the Fermi surface are at 300 K, without spin–orbit coupling. The plasma frequency is Drude's, unscreened. All electrons are taken to have one mean free path λ, which isn't calculated. Correlations that make electrons heavier are left out."], "caution": "The crystal's structure or ground state is in some doubt; see the notes after the results.", "values": {"plasma_frequency_eV": 4.06, "rms_fermi_velocity_1e5_m_per_s": 5.81, "resistivity_times_mean_free_path_1e-16_ohm_m2": 18.1, "lowest_plasma_frequency_eV": 3.72, "highest_plasma_frequency_eV": 4.66, "resistivity_times_mean_free_path_along_best_axis_1e-16_ohm_m2": 15.5, "resistivity_times_mean_free_path_along_worst_axis_1e-16_ohm_m2": 19.8}, "structure": {"cell": {"a": 4.116, "c": 10.673}, "sites": [["Ca", "2a", 0, 0, 0], ["Ir", "2c", 0, 0.5, 0.25], ["Pt", "2d", 0, 0.5, 0.75], ["Ge", "4e", 0, 0, 0.3806]], "relaxed_in": "r²SCAN", "starting_structure": "a calculated one from the Alexandria database"}, "ground_state": {"method": "r²SCAN", "program": "dft", "energy_above_hull_meV_per_atom": 65, "magnetic_order": "none"}, "notes_on_the_results": {"notes": ["The plasma frequency is 3.72 eV in the ab plane and 4.66 along c, with a root mean square of 4.06. On their own k-mesh, these sums have 0.34 states per eV and atom at the Fermi level.", "The resistivity times λ is 19.8 × 10⁻¹⁶ Ω m² in the ab plane and 15.5 along c, with a harmonic mean of 18.1.", "The remaining notes are on the crystal's structure and ground state.", "The crystal lies 65 meV per atom above another structure of this formula, one built by analogy with a form of CeIrPtGe₂, in space group P4/nmm."]}, "run_times": {"this_property": ["r²SCAN single point with band energies, 4 runs (5 atoms, 512 k-points): from 15 s (bands at 89 k-points) to 42 s (bands at 320 k-points) on 4 vCPUs (Intel Xeon), summing to 1.8 min.", "r²SCAN single point with band energies (5 atoms, 512 k-points, bands at 525 k-points): 18 s on 16 vCPUs (Intel Xeon).", "BoltzTraP2, band interpolation and Boltzmann transport, 3 runs (5 atoms, 3 bands): from 6 s (89 irreducible k-points) to 7 s (525 irreducible k-points) on 4 vCPUs (Intel Xeon), summing to 20 s.", "Together these used 13 vCPU-minutes."]}}